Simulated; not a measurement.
{"formula": "CaTi2SnO6", "space_group": "Amm2", "property": "refractive index and optical absorption", "method": {"name": "r²SCAN by independent particles, moved to HSE06's gap, without excitons, local fields, phonons or spin–orbit coupling", "program": "dft", "known_error": "In our tests on 54 crystals with direct gaps over 1.2 eV, it missed the refractive index measured below the gap by 3% on average, while Abbe numbers were about a quarter too high, and absorption near the edge was often only half the measured."}, "notes": ["The onsets share the error of HSE06's gap. In our tests on 25 oxides of early transition metals to which it gave 2 to 4 eV, HSE06 missed the measured gap, mostly an edge of absorption, by 0.4 eV on average, and was usually too wide.", "Coordinates of k are in the reciprocal axes of the conventional cell.", "The remaining notes are on the crystal's structure and ground state.", "The gap in r²SCAN is typically 20 to 30% too narrow, by our tests."], "values": {"refractive_index_at_long_wavelengths": 2.2, "electronic_permittivity": 4.83, "refractive_index_at_589_nm": 2.28, "refractive_index_at_589_nm_by_polarisation": {"along a": 2.25, "along b": 2.3, "along c": 2.3}, "birefringence_at_long_wavelengths": 0.05, "birefringence_at_589_nm": 0.05, "abbe_number": 18, "onset_of_direct_absorption_at_1_per_μm_eV": 3.16, "onset_above_band_gap_eV": 0.28, "onset_of_direct_absorption_at_10_per_μm_eV": 3.92, "direct_absorption_at_589_nm_per_μm": 0, "efficiency_of_an_ideal_solar_cell_0.5_μm_thick_by_direct_absorption_percent": 3.4}, "structure": {"cell": {"a": 3.711, "b": 7.502, "c": 9.218}, "sites": [["Ca", "2a", 0, 0, 0], ["Ti", "4e", 0.5, 0.2485, 0.281], ["Sn", "2a", 0, 0, 0.4975], ["O", "2b", 0.5, 0, 0.366], ["O", "2b", 0.5, 0, 0.8191], ["O", "4d", 0, 0.2383, 0.3482], ["O", "4e", 0.5, 0.1964, 0.0974]], "relaxed_in": "r²SCAN", "starting_structure": "a calculated one, made by putting other elements into a structure from the Materials Project or the Crystallography Open Database and relaxing it with the learned potential PET-OMat"}, "ground_state": {"method": "r²SCAN", "program": "dft", "energy_above_hull_meV_per_atom": 39, "magnetic_order": "none"}, "notes_on_the_results": {"notes": ["Every transition is moved up by 0.92 eV, which makes the least direct gap 2.87 eV, as in HSE06. That is also its band gap.", "The transition across r²SCAN's least direct gap, at the zone-boundary point k = (0, 0, 1), is forbidden or nearly so: its Kane energy 2|p|²/m is under 0.01 eV. The first transition at that point whose mean Kane energy is 1 eV or more lies 2.11 eV higher.", "Some polarisation reaches 1 per μm at 3.08 eV, and at 3.38 eV all of them do, a spread of 0.30 eV. By axis, it is first reached at 3.08 eV along a, 3.10 eV along b and 3.38 eV along c.", "Up to 10 eV, the mean ε₂, smoothed, has peaks of 2.1 at 4.1 eV, 3.3 at 5.2 eV, 6.4 at 6.4 eV and 7.5 at 7.9 eV.", "Sunlight (AM1.5G) offers 2.6 mA/cm² above the band gap of 2.87 eV, of which a film 500 nm thick on a mirror, with no reflection at its front, absorbs 1.5. With only the radiative loss of a perfect absorber with that gap, a film's efficiency would be 3.4%."]}, "run_times": {"this_property": ["HSE06 single point with band energies (10 atoms, 90 k-points, bands at 4 k-points): 20 s on 16 vCPUs (AMD EPYC).", "r²SCAN single point with independent-particle optics, 2 runs (10 atoms, 120 k-points): 20 s (1 k-point for the optics, 30 empty bands) and 4.4 min (44 empty bands) on 4 vCPUs (AMD EPYC).", "Together these used 24 vCPU-minutes."]}}